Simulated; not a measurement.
{"conductor": "CoSi2 (fluorite)", "grain_boundary": "asymmetric 61.9° boundary (1 -5 5)/(-7 -1 1) (Σ17)", "guest": "O", "series": ["3.96 guests per nm² at the asymmetric 61.9° boundary (1 -5 5)/(-7 -1 1) (Σ17) of CoSi2 (fluorite)"], "method_of_the_energies": "Plane-wave PAW DFT in our DFT code, at 0 K, without vibrations or spin–orbit coupling. The periodic cell has 242 atoms, and two boundaries about 15 Å apart, which an inversion makes alike. r²SCAN relaxed its atoms (to 0.015 eV/Å, on a coarser mesh, and without the program's test for saddles) and its third vector. The energies are single points on a mesh of 20 k-points in the whole zone, in a single layer along the normal, with a Gaussian smearing of 0.15 eV extrapolated to none, and with the search for lower electronic states on. Those in PBEsol and RPBE are on r²SCAN's structures, scaled evenly to each method's own bulk volume. The plane waves fade out smoothly around 540 eV in r²SCAN, 510 eV in PBEsol and 510 eV in RPBE. The segregation energy is the mean cost of moving a guest to the boundary from the perfect crystal, so a negative one favours the boundary. In the perfect crystal the guest is taken as an added atom, and has the lowest of 3 forms that r²SCAN relaxed, in holes that a learned potential proposed, or from starts based on forms that our separate searches had found in other cells. That cell is fixed, and has 144 sites and 80 k-points. Any of the host's formula units that are gained or lost count at the bulk's energy. The clean boundary has the same cutoffs and k-points.", "method_of_the_resistance": "Landauer transmission at zero bias between two semi-infinite perfect crystals, from plane-wave PAW DFT in our DFT code, in r²SCAN, PBEsol and LAK (the meta-GGA of Lebeda, Aschebrock and Kümmel), all on one structure. The junction's potential comes from a slab of 361 atoms, with about 15 Å or more of each crystal, k-points that span 38 Å or more, a Gaussian smearing of 0.1 eV and no search for lower electronic states. Each crystal's potential comes from a bulk run of its own. The plane waves fade out smoothly around 540 eV in r²SCAN, 510 eV in PBEsol and 570 eV in LAK. The conductance per area, G, is averaged over the electrons' energies at 300 K, with the atoms at rest, and is summed over 58 inequivalent k-points in r²SCAN, on a fixed mesh of 14×8. With G₁ and G₂ the perfect crystals' ballistic conductances, the specific resistance is 1/G − (1/G₁ + 1/G₂)/2, a formula that takes the arriving electrons' directions to be randomised. 1 fΩ m² is 10⁻¹⁵ Ω m². The junction is one boundary of the periodic cell, cut midway to the next on each side, and not relaxed again. The program's second, refined self-consistent run was left out.", "structure_found_by": "The clean boundary is the lowest that r²SCAN relaxed after a search on learned potentials. Each of its repeats was given 4 guests. 4 independent searches, and one more from their best, made 9,586 trials on the learned PET-MAD-XS, many with annealing, that varied the guests' places and the host's atoms. The learned PET-MAD ranked the best, and another learned potential annealed the lowest again. r²SCAN relaxed 21 candidates, and this is the lowest that ended soundly, as the relaxation's mesh ranked them. No larger repeat was tried, and the search kept the boundary to a layer about 10 Å thick. The host could rebuild, so the added resistance includes any change of the host's own form, and the segregation energy any gain that the clean boundary's search had missed.", "tests": "For three lone O and C atoms at such boundaries in Ru and Cu, finer meshes at the boundary changed the segregation energy by at most 0.025 eV (2.5%). A finer sum over k-points, with 15 Å of each crystal in place of 11, changed the added resistance by at most 3% of itself. Thicker grains weren't tested with a guest. Without one, grains about 1.7 times as thick changed the resistance by 7% in MoSi2, by 4% in Cu and by under 2% in seven other conductors. On 15 ordered grain boundaries in 11 conductors, 25 Å of each crystal in the slab changed the resistance by at most 0.5%. As a second code, SIESTA with TBtrans repeated 21 of our smaller general boundaries and faults in PBEsol, on the same structures and by the same formula. Of those, 9 had guests, and all were drawn at random. Our DFT code's whole resistance differed from SIESTA's by a median 0.9%, and by at most 19%.", "lab_check": "We found no usable measurement of what a known amount of an impurity adds to a boundary's resistance. On elemental metals' clean boundaries this method missed its lab check, as in earlier studies, since real polycrystals resisted up to several times as much. These energies haven't been compared with measurements.", "geometry": {"chosen": "At random, from the boundaries with unlike planes on the two sides that fit a small periodic cell, are turned by over 15° and lie over 10° from a symmetric one, leaving out those near Σ3 to Σ11. It stands for a general boundary, but isn't a draw from a real film's.", "lower grain": {"plane": "(1 -5 5)", "along_x": "[0 -1 -1]"}, "upper grain": {"plane": "(-7 -1 1)", "along_x": "[0 -1 -1]"}, "disorientation_deg": 61.9, "that_smallest_equivalent_rotation's_axis_from_the_boundary's_normal_deg": 37, "sigma": 17, "largest_strain_of_either_grain_in_the_plane_percent": 0.0, "r²SCAN_lattice_constants_A": [5.316, 5.316, 5.316]}, "doubts": ["Some of these results are doubtful; see the notes after them."], "guests_per_nm2": 3.96, "segregation_energy_eV": {"r²SCAN": -1.8, "PBEsol": -1.61, "RPBE": -1.6}, "resistance": {"r²SCAN": {"specific_resistance_fOhm_m2": 2.72, "conductance_per_fOhm_m2": 0.2516, "perfect_crystal's_ballistic_conductance_per_fOhm_m2": {"lower grain": 0.8, "upper grain": 0.792}, "percent_of_channels_reflected": {"lower grain": 68.6, "upper grain": 68.2}, "percent_that_must_reflect_for_want_of_a_channel_at_the_same_wavevector_of_this_cell": {"lower grain": 6.0, "upper grain": 5.0}, "change_in_the_resistance_on_every_other_k_point_percent": -1.0}, "PBEsol": {"specific_resistance_fOhm_m2": 2.56, "conductance_per_fOhm_m2": 0.2629, "perfect_crystal's_ballistic_conductance_per_fOhm_m2": {"lower grain": 0.806, "upper grain": 0.801}, "percent_of_channels_reflected": {"lower grain": 67.4, "upper grain": 67.2}, "percent_that_must_reflect_for_want_of_a_channel_at_the_same_wavevector_of_this_cell": {"lower grain": 6.0, "upper grain": 5.0}, "change_in_the_resistance_on_every_other_k_point_percent": -1.0}, "LAK": {"specific_resistance_fOhm_m2": 2.89, "conductance_per_fOhm_m2": 0.2406, "perfect_crystal's_ballistic_conductance_per_fOhm_m2": {"lower grain": 0.796, "upper grain": 0.784}, "percent_of_channels_reflected": {"lower grain": 69.8, "upper grain": 69.3}, "percent_that_must_reflect_for_want_of_a_channel_at_the_same_wavevector_of_this_cell": {"lower grain": 6.0, "upper grain": 5.0}, "change_in_the_resistance_on_every_other_k_point_percent": -0.9}}, "its_range_across_methods_as_percent_of_their_mean": 12.2, "resistivity_that_one_such_boundary_across_a_line_every_10_nm_would_add_uOhm_cm": {"r²SCAN": 27.2, "PBEsol": 25.6, "LAK": 28.9}, "the_clean_boundary": {"r²SCAN_energy_J_m2": 1.13, "specific_resistance_fOhm_m2": {"r²SCAN": 2.97, "PBEsol": 2.86, "LAK": 3.09}}, "added_resistance": {"fOhm_m2": {"r²SCAN": -0.25, "PBEsol": -0.3, "LAK": -0.2}, "as_percent_of_the_clean": {"r²SCAN": -8.4, "PBEsol": -10.5, "LAK": -6.4}, "agreement": "Every method has the resistance fall.", "fOhm_m2_on_every_other_k_point": {"r²SCAN": -0.33, "PBEsol": -0.38, "LAK": -0.26}}, "the_boundary": {"about": "In r²SCAN, against the perfect crystal with as many atoms. An atom is disturbed if its dozen or so nearest neighbours lie, as a root mean square, over 0.23 Å from their places on either side, where one of the wrong element counts as missing. Those counts, the distances and the holes are of the host's atoms alone. A guest's neighbours reach to 1.25 times its shortest bond to another element, allowing for the atoms' sizes.", "guests": [{"height_over_the_boundary's_plane_A": 0.9, "neighbours_A": [["Si", 1.66], ["Si", 1.7], ["Co", 2.11]], "Voronoi_volume_A3": 12.5, "Bader_charge_e": -1.64}, {"height_over_the_boundary's_plane_A": -1.3, "neighbours_A": [["Si", 1.79], ["Si", 1.79], ["Si", 1.81]], "Voronoi_volume_A3": 11.9, "Bader_charge_e": -1.74}, {"height_over_the_boundary's_plane_A": 1.6, "neighbours_A": [["Si", 1.76], ["Si", 1.77], ["Si", 1.82]], "Voronoi_volume_A3": 11.7, "Bader_charge_e": -1.76}, {"height_over_the_boundary's_plane_A": 0.4, "neighbours_A": [["Si", 1.67], ["Si", 1.72], ["Co", 2.17]], "Voronoi_volume_A3": 14.1, "Bader_charge_e": -1.65}], "the_guest_in_the_bulk": {"sort": "an added atom, 1.0 Å from a site of Co, which leaves 1 Co over 1 Å from any site", "neighbours_A": [["Si", 1.73], ["Si", 1.73]], "Voronoi_volume_A3": 12.9, "Bader_charge_e": -1.68}, "with_the_guests": {"repeat's_area_A2": 100.9, "excess_volume_A3_per_A2": 0.46, "disturbed_atoms_per_nm2": 59.5, "thickness_of_their_layer_A": 8.4, "change_in_pairs_within_2.48_A_per_nm2": {"Si–Si": 5.0, "Si–Co": -15.9, "Co–Co": 0.0}, "shortest_distances_A": {"Si–Si": {"here": 2.43, "in_the_bulk": 2.66}, "Si–Co": {"here": 2.16, "in_the_bulk": 2.3}, "Co–Co": {"here": 2.49, "in_the_bulk": 3.76}}, "roomiest_hole's_distance_to_its_atoms_A": {"here": 2.46, "in_the_bulk": 2.3}}, "clean": {"repeat's_area_A2": 100.9, "excess_volume_A3_per_A2": 0.18, "disturbed_atoms_per_nm2": 66.4, "thickness_of_their_layer_A": 9.1, "change_in_pairs_within_2.48_A_per_nm2": {"Si–Si": 5.9, "Si–Co": -12.9, "Co–Co": 0.0}, "shortest_distances_A": {"Si–Si": {"here": 2.29, "in_the_bulk": 2.66}, "Si–Co": {"here": 2.17, "in_the_bulk": 2.3}, "Co–Co": {"here": 2.54, "in_the_bulk": 3.76}}, "roomiest_hole's_distance_to_its_atoms_A": {"here": 2.3, "in_the_bulk": 2.3}}}, "structure": {"repeat_in_the_plane_A": [[7.5173, 0.0, 0.0], [1.8793, 13.4211, 0.0]], "lower_crystal": {"fills_the_heights_below_A": 0.0, "vectors_A": [[-3.7586, 0.0, 0.0], [-1.8793, -13.4211, 0.0], [0.0, 5.2632, 0.7443]], "atoms_A": [["Co", 3.759, 10.79, -0.372], ["Si", 1.879, 12.105, -0.186], ["Si", -1.879, 14.737, 0.186]]}, "atoms_between_A": [["Si", 7.522, 1.295, 0.178], ["Si", 3.762, 1.299, 0.185], ["Co", 1.879, 2.608, 0.339], ["Co", 5.644, 2.619, 0.348], ["Si", 3.754, 3.93, 0.485], ["Si", 7.521, 3.945, 0.54], ["Si", 3.758, 6.588, 0.882], ["Si", 7.526, 6.583, 0.907], ["Co", 1.88, 7.902, 1.148], ["Co", 5.643, 7.894, 1.182], ["Si", 3.757, 9.213, 1.316], ["Si", 7.521, 9.222, 1.342], ["Si", 3.763, 11.87, 1.664], ["Si", 7.529, 11.829, 1.72], ["Co", 5.649, 13.141, 1.894], ["Co", 1.88, 13.15, 1.896], ["Si", 5.641, 1.031, 1.992], ["Si", 1.883, 1.043, 2.035], ["Si", 5.653, 3.69, 2.369], ["Si", 1.88, 3.647, 2.386], ["Co", 3.749, 4.986, 2.497], ["Co", 7.54, 5.024, 2.602], ["Si", 1.869, 6.362, 2.823], ["Si", 5.657, 6.325, 2.824], ["Si", 1.884, 8.96, 3.197], ["Si", 5.655, 8.946, 3.222], ["Co", 3.748, 10.329, 3.327], ["Co", 7.53, 10.261, 3.447], ["Si", 1.868, 11.599, 3.606], ["Si", 5.668, 11.611, 3.611], ["Si", 3.783, 0.737, 3.941], ["Si", 7.526, 0.729, 3.955], ["Co", 5.641, 2.056, 4.014], ["Co", 1.899, 2.024, 4.12], ["Si", 7.523, 3.357, 4.159], ["Si", 3.76, 3.407, 4.183], ["Si", 3.749, 6.007, 4.404], ["Si", 7.529, 6.048, 4.64], ["Si", 3.809, 8.784, 4.92], ["Co", 5.591, 7.359, 4.985], ["Co", 1.935, 7.453, 5.019], ["Si", 7.49, 8.683, 5.173], ["Si", 3.831, 11.443, 5.321], ["Si", 7.492, 11.319, 5.471], ["Co", 5.686, 12.689, 5.766], ["Si", 5.654, 0.63, 5.797], ["Co", 1.9, 12.53, 5.872], ["Si", 1.942, 0.571, 5.881], ["Si", 5.541, 3.211, 5.94], ["Si", 1.99, 3.22, 6.049], ["Co", 3.769, 4.635, 6.172], ["Co", 7.527, 4.281, 6.19], ["O", 4.3, 9.958, 6.204], ["Si", 1.721, 5.663, 6.443], ["Si", 5.828, 5.636, 6.468], ["Si", 3.802, 7.015, 6.618], ["Si", 5.916, 9.822, 6.969], ["Si", 7.474, 0.639, 7.477], ["Si", 2.155, 11.333, 7.675], ["Co", 5.784, 7.639, 7.697], ["Co", 1.87, 7.553, 7.718], ["Si", 4.089, 0.283, 7.747], ["Co", 5.735, 1.978, 7.753], ["O", 1.837, 9.714, 7.946], ["Si", 1.984, 2.016, 8.164], ["Si", 3.917, 3.803, 8.255], ["Si", 7.566, 3.8, 8.368], ["O", 3.636, 11.568, 8.393], ["Co", 5.746, 11.505, 8.483], ["Si", 5.735, 5.747, 8.951], ["Si", 1.902, 5.637, 8.982], ["Si", 3.847, 7.44, 9.112], ["O", 8.868, 11.835, 9.169], ["Si", 7.556, 7.431, 9.172], ["Co", 3.85, 1.808, 9.377], ["Si", 5.729, 9.294, 9.406], ["Co", 7.604, 1.729, 9.411], ["Si", 1.911, 9.071, 9.537], ["Co", 5.718, 3.558, 9.809], ["Si", 7.406, 11.203, 9.924], ["Si", 4.046, 11.156, 9.987], ["Co", 3.839, 5.335, 10.103], ["Co", 7.55, 5.325, 10.193], ["Si", 5.708, 13.063, 10.285], ["Si", 1.884, 13.088, 10.382], ["Si", 5.7, 1.367, 10.693], ["Co", 3.802, 9.066, 10.698], ["Si", 1.971, 1.446, 10.717], ["Co", 7.584, 9.083, 10.762], ["Si", 3.735, 3.282, 11.161], ["Si", 7.671, 3.25, 11.166], ["Si", 1.949, 5.104, 11.508], ["Co", 3.784, 12.718, 11.526], ["Si", 5.679, 5.199, 11.553], ["Co", 7.52, 12.739, 11.633], ["Si", 3.818, 6.984, 11.792], ["Si", 7.572, 6.992, 11.82], ["Si", 5.688, 8.815, 12.101], ["Si", 1.941, 8.809, 12.148], ["Co", 5.694, 3.038, 12.325], ["Co", 1.95, 2.98, 12.452], ["Si", 7.563, 10.619, 12.513], ["Si", 3.802, 10.606, 12.517], ["Si", 1.915, 12.466, 12.898], ["Si", 5.645, 12.469, 12.913], ["Co", 1.948, 6.723, 13.105], ["Co", 5.687, 6.761, 13.132], ["Si", 5.685, 0.913, 13.285], ["Si", 1.928, 0.85, 13.29], ["Si", 7.55, 2.737, 13.691], ["Si", 3.847, 2.739, 13.703], ["Co", 1.935, 10.365, 13.813], ["Co", 5.673, 10.353, 13.815], ["Si", 5.695, 4.618, 14.051], ["Si", 1.942, 4.615, 14.07], ["Si", 7.577, 6.458, 14.427], ["Si", 3.816, 6.451, 14.432], ["Co", 7.552, 0.619, 14.591], ["Co", 3.818, 0.62, 14.602], ["Si", 1.939, 8.277, 14.799], ["Si", 5.696, 8.288, 14.834]], "upper_crystal": {"fills_the_heights_above_A": 14.974, "vectors_A": [[-3.7586, 0.0, 0.0], [1.8794, -13.4211, 0.0], [0.0, 3.6842, 0.7443]], "atoms_A": [["Co", 5.691, 9.32, 19.068], ["Si", 3.812, 9.583, 17.765], ["Si", 0.053, 10.11, 15.16]]}}, "notes_on_the_results": {"doubts": ["The host has changed its form, which the added resistance includes. With the guests taken out again, r²SCAN relaxes it to 2.95 eV a repeat above the clean form, where it has 1.94 fΩ m² against the clean form's 2.97.", "Fewer than two of the independent searches ended on a form that r²SCAN puts within 0.03 J/m² of this one, so a lower one may well exist.", "Moments lower the cell with its guests by 0.06 eV in r²SCAN (with up to 0.6 μB). Not every method gains by them, so they may be a functional's error. The energy takes that state, unrelaxed, but the structure and the resistance are those of the higher state without spin.", "In r²SCAN, PBEsol and LAK: a crystal's potential in the slab strays from its bulk's by over 0.15 eV somewhere, so the slab may be too short."]}, "run_times": ["search for the boundary's low forms, on the learned potentials PET-MAD-XS and PET-MAD, 5 runs: 6,016 to 6,268 s each on 32 vCPUs (AMD EPYC, Intel Xeon).", "anneals by molecular dynamics, and relaxations with a learned potential, and not DFT (242 atoms): 638 s on one shared H100.", "r²SCAN relaxation of a form of the boundary, in our DFT code, 21 runs (242 atoms): 15 to 25 s each on one H100.", "r²SCAN single points of the grains' perfect crystals, in our DFT code (3 atoms): 8 s on one H200.", "r²SCAN relaxation of the clean boundary, in our DFT code (234 atoms): 9 s on one H200.", "relaxations of the guest in the perfect crystal's holes, on the learned potential PET-MAD (145 atoms): 245 s on 32 vCPUs (AMD EPYC).", "r²SCAN relaxation of the guest in the perfect crystal, in our DFT code, 2 runs (145 atoms): 10 to 15 s each on one H200.", "r²SCAN relaxation of the guest in the perfect crystal, in our DFT code (145 atoms): 12 s on one H100.", "r²SCAN single point of the perfect supercell, in our DFT code, 2 runs (144 atoms): 8 to 59 s each on one H200.", "r²SCAN single point of the guest in the perfect crystal, in our DFT code (145 atoms): 60 s on one H200.", "r²SCAN single point of the guest in the perfect crystal, in our DFT code, 2 runs (145 atoms): 66 to 74 s each on one H100.", "PBEsol relaxation of the bulk, in our DFT code (3 atoms): 7 s on 16 vCPUs (AMD EPYC).", "PBEsol single point of the guest in the perfect crystal, in our DFT code (145 atoms): 47 s on one H100.", "PBEsol single point of the perfect supercell, in our DFT code (144 atoms): 26 s on one H200.", "RPBE relaxation of the bulk, in our DFT code (3 atoms): 10 s on 16 vCPUs (AMD EPYC).", "RPBE single point of the guest in the perfect crystal, in our DFT code (145 atoms): 46 s on one H100.", "RPBE single point of the perfect supercell, in our DFT code (144 atoms): 36 s on one H200.", "r²SCAN single point of the bicrystal with its guests, in our DFT code (242 atoms): 202 s on one H100.", "r²SCAN single points of the grains' perfect crystals, in our DFT code (3 atoms): 17 s on one H100.", "PBEsol single point of the bicrystal with its guests, in our DFT code (242 atoms): 28 s on one H100.", "PBEsol single points of the grains' perfect crystals, in our DFT code (3 atoms): 12 s on one H100.", "RPBE single point of the bicrystal with its guests, in our DFT code (242 atoms): 34 s on one H100.", "RPBE single points of the grains' perfect crystals, in our DFT code (3 atoms): 12 s on one H100.", "r²SCAN single point of the bicrystal, in our DFT code (234 atoms): 55 s on one H100.", "PBEsol single point of the bicrystal, in our DFT code (234 atoms): 28 s on one H100.", "RPBE single point of the bicrystal, in our DFT code (234 atoms): 45 s on one H100.", "r²SCAN transmission in our DFT code, 3 runs (357 to 361 atoms): 184 to 194 s each on one H100.", "PBEsol transmission in our DFT code, 2 runs (357 to 361 atoms): 174 s each on one H100.", "LAK transmission in our DFT code, 2 runs (357 to 361 atoms): 200 to 208 s each on one H100.", "r²SCAN relaxation of the boundary with its guests taken out again, in our DFT code (234 atoms): 23 s on one H100."]}